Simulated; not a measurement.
{"series": "ZrO2 with n Si on cation sites and n Sn on cation sites, in a cell of 32 formula units, stress-free", "what_changes": "the number n", "about": "These values are gathered from the members' own records, and the series may have further members that aren't given here. A pair of members is compared in the methods that have both. The methods disagree on it if two put it in opposite orders, each by more than any stated margin, and it's otherwise too close to tell if one is within that margin. Signs are counted likewise. A percentage is null where the mean size is within the margin. Agreement between methods doesn't show that they're right.", "quantities": [{"quantity": "the monoclinic (P2₁/c) phase's energy over the polar phase's, in meV per formula unit", "methods_and_checks": ["DFT, from structures that the learned potential PET-MAD proposed. Each semilocal functional has its own relaxations, and any other method is a single point on those of r²SCAN+rVV10. The nearest checks against measurements follow, for r²SCAN+rVV10. The tetragonal phase's energy over the monoclinic's at 0 K, against the heats of that change in hot HfO2 and ZrO2: 28% too high on 2 values (mark 30%); the change is 98% off. This missed our marks. Whether the dopants with which one lab found a high remanent polarisation (Y, La, Sr, Ba, Nd, Sm and Er) favour polar over monoclinic HfO2, at 6.25%, more than those with a low one (Al, Ga, In, Mg, Co and Ni): 42 of 42 pairs go the right way. This met our marks. The order within either group wasn't tested. Which way HfO2's phases move with more Y, Sr, Ba, Mg or Ce, against experiment: 5 of 6 go the right way. This met our marks. The wrong one is Mg's."], "members": [{"member": "n = 0 (Zr32O64)", "r²SCAN+rVV10": -34.2, "r²SCAN": -50.4, "PBEsol": -52.7, "LDA": -39.5, "HSE06": -62.7, "RPA@r²SCAN": -39.3}, {"member": "n = 1 (Zr30SiSnO64)", "r²SCAN+rVV10": -30.3, "r²SCAN": -47.3, "PBEsol": -44.7, "LDA": -30.8, "HSE06": -61.3}, {"member": "n = 2 (Zr28Si2Sn2O64)", "note": "No value, as the polar phase relaxed to a structure nearer to the tetragonal phase."}], "agreement": {"margin": 2.0, "all methods": {"on_each_member's_sign": {"agree": 2, "disagree": 0}, "on_each_pair's_order": {"agree": 0, "disagree": 0, "too_close_to_tell": 1}}, "r²SCAN against r²SCAN+rVV10": {"on_each_member's_sign": {"agree": 2, "disagree": 0}, "on_each_pair's_order": {"agree": 1, "disagree": 0}, "mean_difference": -16.6, "mean_absolute_difference_as_percent_of_the_mean_size": 51.5, "mean_absolute_difference_in_changes_between_members_as_percent_of_their_mean_size": 20.5}, "PBEsol against r²SCAN+rVV10": {"on_each_member's_sign": {"agree": 2, "disagree": 0}, "on_each_pair's_order": {"agree": 1, "disagree": 0}, "mean_difference": -16.5, "mean_absolute_difference_as_percent_of_the_mean_size": 51.0, "mean_absolute_difference_in_changes_between_members_as_percent_of_their_mean_size": 105.1}, "LDA against r²SCAN+rVV10": {"on_each_member's_sign": {"agree": 2, "disagree": 0}, "on_each_pair's_order": {"agree": 1, "disagree": 0}, "mean_difference": -2.9, "mean_absolute_difference_as_percent_of_the_mean_size": 9.0, "mean_absolute_difference_in_changes_between_members_as_percent_of_their_mean_size": 123.1}, "HSE06 against r²SCAN+rVV10": {"on_each_member's_sign": {"agree": 2, "disagree": 0}, "on_each_pair's_order": {"agree": 0, "disagree": 0, "too_close_to_tell": 1}, "mean_difference": -29.8, "mean_absolute_difference_as_percent_of_the_mean_size": 92.2, "mean_absolute_difference_in_changes_between_members_as_percent_of_their_mean_size": 64.1}}}, {"quantity": "the tetragonal (P4₂/nmc) phase's energy over the polar phase's, in meV per formula unit", "methods_and_checks": ["DFT, from structures that the learned potential PET-MAD proposed. Each semilocal functional has its own relaxations, and any other method is a single point on those of r²SCAN+rVV10. The nearest checks against measurements follow, for r²SCAN+rVV10. The tetragonal phase's energy over the monoclinic's at 0 K, against the heats of that change in hot HfO2 and ZrO2: 28% too high on 2 values (mark 30%); the change is 98% off. This missed our marks. Whether the dopants with which one lab found a high remanent polarisation (Y, La, Sr, Ba, Nd, Sm and Er) favour polar over monoclinic HfO2, at 6.25%, more than those with a low one (Al, Ga, In, Mg, Co and Ni): 42 of 42 pairs go the right way. This met our marks. The order within either group wasn't tested. Which way HfO2's phases move with more Y, Sr, Ba, Mg or Ce, against experiment: 5 of 6 go the right way. This met our marks. The wrong one is Mg's."], "members": [{"member": "n = 0 (Zr32O64)", "r²SCAN+rVV10": 26.8, "r²SCAN": 30.4, "PBEsol": 26.0, "LDA": 10.1, "HSE06": 31.7, "RPA@r²SCAN": 24.3}, {"member": "n = 1 (Zr30SiSnO64)", "r²SCAN+rVV10": -19.1, "r²SCAN": -14.9, "PBEsol": -12.9, "LDA": -28.7, "HSE06": -12.1}, {"member": "n = 2 (Zr28Si2Sn2O64)", "note": "No value, as the polar phase relaxed to a structure nearer to the tetragonal phase."}], "agreement": {"margin": 2.0, "all methods": {"on_each_member's_sign": {"agree": 2, "disagree": 0}, "on_each_pair's_order": {"agree": 1, "disagree": 0}}, "r²SCAN against r²SCAN+rVV10": {"on_each_member's_sign": {"agree": 2, "disagree": 0}, "on_each_pair's_order": {"agree": 1, "disagree": 0}, "mean_difference": 3.9, "mean_absolute_difference_as_percent_of_the_mean_size": 17.0, "mean_absolute_difference_in_changes_between_members_as_percent_of_their_mean_size": 1.3}, "PBEsol against r²SCAN+rVV10": {"on_each_member's_sign": {"agree": 2, "disagree": 0}, "on_each_pair's_order": {"agree": 1, "disagree": 0}, "mean_difference": 2.7, "mean_absolute_difference_as_percent_of_the_mean_size": 15.3, "mean_absolute_difference_in_changes_between_members_as_percent_of_their_mean_size": 15.3}, "LDA against r²SCAN+rVV10": {"on_each_member's_sign": {"agree": 2, "disagree": 0}, "on_each_pair's_order": {"agree": 1, "disagree": 0}, "mean_difference": -13.2, "mean_absolute_difference_as_percent_of_the_mean_size": 57.3, "mean_absolute_difference_in_changes_between_members_as_percent_of_their_mean_size": 15.5}, "HSE06 against r²SCAN+rVV10": {"on_each_member's_sign": {"agree": 2, "disagree": 0}, "on_each_pair's_order": {"agree": 1, "disagree": 0}, "mean_difference": 5.95, "mean_absolute_difference_as_percent_of_the_mean_size": 25.9, "mean_absolute_difference_in_changes_between_members_as_percent_of_their_mean_size": 4.6}}}, {"quantity": "the polar phase's gap, in eV", "methods_and_checks": ["DFT, from structures that the learned potential PET-MAD proposed. Each semilocal functional has its own relaxations, and any other method is a single point on those of r²SCAN+rVV10. The gap counts a defect's level. The nearest checks against measurements follow. The HSE06 gap, against a film of Hf0.5Zr0.5O2: 6% too high on 1 value (mark 10%). This met our marks."], "members": [{"member": "n = 0 (Zr32O64)", "r²SCAN+rVV10": 4.4, "r²SCAN": 4.4, "PBEsol": 3.87, "LDA": 3.9, "HSE06": 5.52, "G₀W₀@r²SCAN": 5.76}, {"member": "n = 1 (Zr30SiSnO64)", "r²SCAN+rVV10": 4.27, "r²SCAN": 4.31, "PBEsol": 3.59, "LDA": 3.6, "HSE06": 5.38}, {"member": "n = 2 (Zr28Si2Sn2O64)", "note": "No value, as the polar phase relaxed to a structure nearer to the tetragonal phase."}], "agreement": {"margin": 0.03, "all methods": {"on_each_member's_sign": {"agree": 2, "disagree": 0}, "on_each_pair's_order": {"agree": 1, "disagree": 0}}, "r²SCAN against r²SCAN+rVV10": {"on_each_member's_sign": {"agree": 2, "disagree": 0}, "on_each_pair's_order": {"agree": 1, "disagree": 0}, "mean_difference": 0.02, "mean_absolute_difference_as_percent_of_the_mean_size": 0.5, "mean_absolute_difference_in_changes_between_members_as_percent_of_their_mean_size": 30.8}, "PBEsol against r²SCAN+rVV10": {"on_each_member's_sign": {"agree": 2, "disagree": 0}, "on_each_pair's_order": {"agree": 1, "disagree": 0}, "mean_difference": -0.605, "mean_absolute_difference_as_percent_of_the_mean_size": 14.0, "mean_absolute_difference_in_changes_between_members_as_percent_of_their_mean_size": 115.4}, "LDA against r²SCAN+rVV10": {"on_each_member's_sign": {"agree": 2, "disagree": 0}, "on_each_pair's_order": {"agree": 1, "disagree": 0}, "mean_difference": -0.585, "mean_absolute_difference_as_percent_of_the_mean_size": 13.5, "mean_absolute_difference_in_changes_between_members_as_percent_of_their_mean_size": 130.8}, "HSE06 against r²SCAN+rVV10": {"on_each_member's_sign": {"agree": 2, "disagree": 0}, "on_each_pair's_order": {"agree": 1, "disagree": 0}, "mean_difference": 1.11, "mean_absolute_difference_as_percent_of_the_mean_size": 25.7, "mean_absolute_difference_in_changes_between_members_as_percent_of_their_mean_size": 7.7}}}, {"quantity": "the barrier to uniform reversal by the tetragonal structure, in meV per formula unit", "methods_and_checks": ["DFT, from structures that the learned potential PET-MAD proposed. Each semilocal functional has its own relaxations, and any other method is a single point on those of r²SCAN+rVV10. A barrier is its top over the starting state, so it leaves out the larger climb from any lower structure on the way. Barriers have no measured values. The nearest checks against measurements follow, for r²SCAN+rVV10. The steepest slope of a uniform reversal's energy against its polarisation, on the route where it's least, against the coercive fields along c of (111) HfO2 films with Ce, Y or Zr: 7.7 times as large on 5 values (mark 50%). This missed our marks. Films switch by nuclei and moving walls."], "members": [{"member": "n = 0 (Zr32O64)", "r²SCAN+rVV10": 42.2, "r²SCAN": 40.8, "PBEsol": 41.5, "LDA": 39.0, "HSE06": 41.1, "RPA@r²SCAN": 45.6}, {"member": "n = 1 (Zr30SiSnO64)", "note": "Its own record lists a doubt. In r²SCAN+rVV10 the band by the tetragonal structure passes through a structure 19 meV per formula unit below both polar states. The barrier that is given counts from the start, and the climb out of that structure is larger.", "r²SCAN+rVV10": 8.0, "r²SCAN": 7.2, "PBEsol": 12.7, "LDA": 15.1, "HSE06": 8.2}, {"member": "n = 2 (Zr28Si2Sn2O64)", "note": "No value, as the polar phase relaxed to a structure nearer to the tetragonal phase."}], "agreement": {"margin": 2.0, "all methods": {"on_each_member's_sign": {"agree": 2, "disagree": 0}, "on_each_pair's_order": {"agree": 1, "disagree": 0}}, "r²SCAN against r²SCAN+rVV10": {"on_each_member's_sign": {"agree": 2, "disagree": 0}, "on_each_pair's_order": {"agree": 1, "disagree": 0}, "mean_difference": -1.1, "mean_absolute_difference_as_percent_of_the_mean_size": 4.4, "mean_absolute_difference_in_changes_between_members_as_percent_of_their_mean_size": 1.8}, "PBEsol against r²SCAN+rVV10": {"on_each_member's_sign": {"agree": 2, "disagree": 0}, "on_each_pair's_order": {"agree": 1, "disagree": 0}, "mean_difference": 2.0, "mean_absolute_difference_as_percent_of_the_mean_size": 10.8, "mean_absolute_difference_in_changes_between_members_as_percent_of_their_mean_size": 15.8}, "LDA against r²SCAN+rVV10": {"on_each_member's_sign": {"agree": 2, "disagree": 0}, "on_each_pair's_order": {"agree": 1, "disagree": 0}, "mean_difference": 1.95, "mean_absolute_difference_as_percent_of_the_mean_size": 20.5, "mean_absolute_difference_in_changes_between_members_as_percent_of_their_mean_size": 30.1}, "HSE06 against r²SCAN+rVV10": {"on_each_member's_sign": {"agree": 2, "disagree": 0}, "on_each_pair's_order": {"agree": 1, "disagree": 0}, "mean_difference": -0.45, "mean_absolute_difference_as_percent_of_the_mean_size": 2.6, "mean_absolute_difference_in_changes_between_members_as_percent_of_their_mean_size": 3.8}}}, {"quantity": "the barrier to uniform reversal across the cation planes, in meV per formula unit", "methods_and_checks": ["DFT, from structures that the learned potential PET-MAD proposed. Each semilocal functional has its own relaxations, and any other method is a single point on those of r²SCAN+rVV10. A barrier is its top over the starting state, so it leaves out the larger climb from any lower structure on the way. Barriers have no measured values. The nearest checks against measurements follow, for r²SCAN+rVV10. The steepest slope of a uniform reversal's energy against its polarisation, on the route where it's least, against the coercive fields along c of (111) HfO2 films with Ce, Y or Zr: 7.7 times as large on 5 values (mark 50%). This missed our marks. Films switch by nuclei and moving walls."], "members": [{"member": "n = 0 (Zr32O64)", "r²SCAN+rVV10": 129.1, "r²SCAN": 142.4, "PBEsol": 134.8, "LDA": 130.7, "HSE06": 163.8, "RPA@r²SCAN": 144.0}, {"member": "n = 1 (Zr30SiSnO64)", "r²SCAN+rVV10": 145.1, "r²SCAN": 157.4, "PBEsol": 149.5, "LDA": 137.0, "HSE06": 177.3}, {"member": "n = 2 (Zr28Si2Sn2O64)", "note": "No value, as the polar phase relaxed to a structure nearer to the tetragonal phase."}], "agreement": {"margin": 2.0, "all methods": {"on_each_member's_sign": {"agree": 2, "disagree": 0}, "on_each_pair's_order": {"agree": 1, "disagree": 0}}, "r²SCAN against r²SCAN+rVV10": {"on_each_member's_sign": {"agree": 2, "disagree": 0}, "on_each_pair's_order": {"agree": 1, "disagree": 0}, "mean_difference": 12.8, "mean_absolute_difference_as_percent_of_the_mean_size": 9.3, "mean_absolute_difference_in_changes_between_members_as_percent_of_their_mean_size": 6.2}, "PBEsol against r²SCAN+rVV10": {"on_each_member's_sign": {"agree": 2, "disagree": 0}, "on_each_pair's_order": {"agree": 1, "disagree": 0}, "mean_difference": 5.05, "mean_absolute_difference_as_percent_of_the_mean_size": 3.7, "mean_absolute_difference_in_changes_between_members_as_percent_of_their_mean_size": 8.1}, "LDA against r²SCAN+rVV10": {"on_each_member's_sign": {"agree": 2, "disagree": 0}, "on_each_pair's_order": {"agree": 1, "disagree": 0}, "mean_difference": -3.25, "mean_absolute_difference_as_percent_of_the_mean_size": 3.5, "mean_absolute_difference_in_changes_between_members_as_percent_of_their_mean_size": 60.6}, "HSE06 against r²SCAN+rVV10": {"on_each_member's_sign": {"agree": 2, "disagree": 0}, "on_each_pair's_order": {"agree": 1, "disagree": 0}, "mean_difference": 33.5, "mean_absolute_difference_as_percent_of_the_mean_size": 24.4, "mean_absolute_difference_in_changes_between_members_as_percent_of_their_mean_size": 15.6}}}, {"quantity": "the barrier on the lowest free path found, in meV per formula unit", "methods_and_checks": ["DFT, from structures that the learned potential PET-MAD proposed. Each semilocal functional has its own relaxations, and any other method is a single point on those of r²SCAN+rVV10. A barrier is its top over the starting state, so it leaves out the larger climb from any lower structure on the way. On a free path the rows of atoms needn't reverse in step, so its barrier depends on the cell's size. The main method is r²SCAN+rVV10. The other methods have only the saddle that is highest in the main one. Barriers have no measured values. The nearest checks against measurements follow, for r²SCAN+rVV10. The steepest slope of a uniform reversal's energy against its polarisation, on the route where it's least, against the coercive fields along c of (111) HfO2 films with Ce, Y or Zr: 7.7 times as large on 5 values (mark 50%). This missed our marks. Films switch by nuclei and moving walls."], "members": [{"member": "n = 0 (Zr32O64)", "note": "Its rows are in step at its top.", "r²SCAN+rVV10": 42.2, "r²SCAN": 40.8, "PBEsol": 41.6, "LDA": 38.3, "HSE06": 40.9}, {"member": "n = 1 (Zr30SiSnO64)", "note": "Its own record lists a doubt. In PET-MAD the free path passes through a structure 11 meV per formula unit below both polar states. The barrier that is given counts from the start, and the climb out of that structure is larger.", "r²SCAN+rVV10": 2.5, "r²SCAN": 1.5, "PBEsol": 5.1, "LDA": 6.9, "HSE06": 1.2}, {"member": "n = 2 (Zr28Si2Sn2O64)", "note": "No value, as the polar phase relaxed to a structure nearer to the tetragonal phase."}], "agreement": {"margin": 2.0, "all methods": {"on_each_member's_sign": {"agree": 1, "disagree": 0, "too_close_to_tell": 1}, "on_each_pair's_order": {"agree": 1, "disagree": 0}}, "r²SCAN against r²SCAN+rVV10": {"on_each_member's_sign": {"agree": 1, "disagree": 0, "too_close_to_tell": 1}, "on_each_pair's_order": {"agree": 1, "disagree": 0}, "mean_difference": -1.2, "mean_absolute_difference_as_percent_of_the_mean_size": 5.4, "mean_absolute_difference_in_changes_between_members_as_percent_of_their_mean_size": 1.0}, "PBEsol against r²SCAN+rVV10": {"on_each_member's_sign": {"agree": 2, "disagree": 0}, "on_each_pair's_order": {"agree": 1, "disagree": 0}, "mean_difference": 1.0, "mean_absolute_difference_as_percent_of_the_mean_size": 7.2, "mean_absolute_difference_in_changes_between_members_as_percent_of_their_mean_size": 8.1}, "LDA against r²SCAN+rVV10": {"on_each_member's_sign": {"agree": 2, "disagree": 0}, "on_each_pair's_order": {"agree": 1, "disagree": 0}, "mean_difference": 0.25, "mean_absolute_difference_as_percent_of_the_mean_size": 18.6, "mean_absolute_difference_in_changes_between_members_as_percent_of_their_mean_size": 20.9}, "HSE06 against r²SCAN+rVV10": {"on_each_member's_sign": {"agree": 1, "disagree": 0, "too_close_to_tell": 1}, "on_each_pair's_order": {"agree": 1, "disagree": 0}, "mean_difference": -1.3, "mean_absolute_difference_as_percent_of_the_mean_size": 5.8, "mean_absolute_difference_in_changes_between_members_as_percent_of_their_mean_size": 0.0}}}, {"quantity": "the polarisation that reverses by the tetragonal structure, in μC/cm²", "methods_and_checks": ["DFT, from structures that the learned potential PET-MAD proposed. Each semilocal functional has its own relaxations, and any other method is a single point on those of r²SCAN+rVV10. The nearest checks against measurements follow, for r²SCAN+rVV10. The polarisation by the tetragonal route, against spontaneous ones inferred from Y-doped HfO2 films: 12% off on 3 values (mark 20%). This met our marks. That polarisation, against √3 times the remanent one of (111) HfO2 films with Ce, Y or Zr: 2.1 times as large on 5 values (mark 20%); the changes are 46% off; 2 of 2 go the right way. This missed our marks. A remanent value counts only the part of a film that is polar and switches."], "members": [{"member": "n = 0 (Zr32O64)", "r²SCAN+rVV10": 53.7, "r²SCAN": 51.7, "PBEsol": 54.5, "LDA": 56.4}, {"member": "n = 1 (Zr30SiSnO64)", "r²SCAN+rVV10": 41.5, "r²SCAN": 38.8, "PBEsol": 43.7, "LDA": 46.1}, {"member": "n = 2 (Zr28Si2Sn2O64)", "note": "No value, as the polar phase relaxed to a structure nearer to the tetragonal phase."}], "agreement": {"margin": 0.3, "all methods": {"on_each_member's_sign": {"agree": 2, "disagree": 0}, "on_each_pair's_order": {"agree": 1, "disagree": 0}}, "r²SCAN against r²SCAN+rVV10": {"on_each_member's_sign": {"agree": 2, "disagree": 0}, "on_each_pair's_order": {"agree": 1, "disagree": 0}, "mean_difference": -2.35, "mean_absolute_difference_as_percent_of_the_mean_size": 4.9, "mean_absolute_difference_in_changes_between_members_as_percent_of_their_mean_size": 5.7}, "PBEsol against r²SCAN+rVV10": {"on_each_member's_sign": {"agree": 2, "disagree": 0}, "on_each_pair's_order": {"agree": 1, "disagree": 0}, "mean_difference": 1.5, "mean_absolute_difference_as_percent_of_the_mean_size": 3.2, "mean_absolute_difference_in_changes_between_members_as_percent_of_their_mean_size": 11.5}, "LDA against r²SCAN+rVV10": {"on_each_member's_sign": {"agree": 2, "disagree": 0}, "on_each_pair's_order": {"agree": 1, "disagree": 0}, "mean_difference": 3.65, "mean_absolute_difference_as_percent_of_the_mean_size": 7.7, "mean_absolute_difference_in_changes_between_members_as_percent_of_their_mean_size": 15.6}}}, {"quantity": "the polarisation that reverses across the cation planes, in μC/cm²", "methods_and_checks": ["DFT, from structures that the learned potential PET-MAD proposed. Each semilocal functional has its own relaxations, and any other method is a single point on those of r²SCAN+rVV10. The nearest checks against measurements follow, for r²SCAN+rVV10. The polarisation by the tetragonal route, against spontaneous ones inferred from Y-doped HfO2 films: 12% off on 3 values (mark 20%). This met our marks. That polarisation, against √3 times the remanent one of (111) HfO2 films with Ce, Y or Zr: 2.1 times as large on 5 values (mark 20%); the changes are 46% off; 2 of 2 go the right way. This missed our marks. A remanent value counts only the part of a film that is polar and switches."], "members": [{"member": "n = 0 (Zr32O64)", "r²SCAN+rVV10": 66.5, "r²SCAN": 67.8, "PBEsol": 66.2, "LDA": 66.1}, {"member": "n = 1 (Zr30SiSnO64)", "r²SCAN+rVV10": 80.2, "r²SCAN": 81.6, "PBEsol": 78.3, "LDA": 78.3}, {"member": "n = 2 (Zr28Si2Sn2O64)", "note": "No value, as the polar phase relaxed to a structure nearer to the tetragonal phase."}], "agreement": {"margin": 0.3, "all methods": {"on_each_member's_sign": {"agree": 2, "disagree": 0}, "on_each_pair's_order": {"agree": 1, "disagree": 0}}, "r²SCAN against r²SCAN+rVV10": {"on_each_member's_sign": {"agree": 2, "disagree": 0}, "on_each_pair's_order": {"agree": 1, "disagree": 0}, "mean_difference": 1.35, "mean_absolute_difference_as_percent_of_the_mean_size": 1.8, "mean_absolute_difference_in_changes_between_members_as_percent_of_their_mean_size": 0.7}, "PBEsol against r²SCAN+rVV10": {"on_each_member's_sign": {"agree": 2, "disagree": 0}, "on_each_pair's_order": {"agree": 1, "disagree": 0}, "mean_difference": -1.1, "mean_absolute_difference_as_percent_of_the_mean_size": 1.5, "mean_absolute_difference_in_changes_between_members_as_percent_of_their_mean_size": 11.7}, "LDA against r²SCAN+rVV10": {"on_each_member's_sign": {"agree": 2, "disagree": 0}, "on_each_pair's_order": {"agree": 1, "disagree": 0}, "mean_difference": -1.15, "mean_absolute_difference_as_percent_of_the_mean_size": 1.6, "mean_absolute_difference_in_changes_between_members_as_percent_of_their_mean_size": 10.9}}}]}